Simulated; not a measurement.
{"formula": "PdSe", "space_group": "P4_2/mbc", "property": "the band gap as a Kohn–Sham gap plus an explicit derivative discontinuity", "method": {"name": "the GLLB-SC potential, starting from the crystal as relaxed in r²SCAN", "program": "GPAW 26.7.0", "run_in": "GLLB-SC", "in_general": "Kuisma and colleagues' potential (2010) models exact exchange, and jumps when an electron is added. It runs self-consistently on the ground state's structure, in any antiferromagnetic order, without spin–orbit coupling. Against measured gaps (Tran and Blaha's list, 2017), at measured cells, ours err by 0.35 eV without bias for 29 common s–p semiconductors. They average 0.8 eV too high for 19 wide-gap insulators, and 0.9 too low for four copper(I) compounds. GPAW gives the levels and the discontinuity, and our own scripts find the band edges. Any check in JDFTx uses pseudopotentials from an atomic solver of our own, since it can't read GPAW's files."}, "structure": {"cell": {"a": 11.688, "c": 7.057}, "sites": [["Pd", "8g", 0.1128, 0.6128, 0.25], ["Pd", "8h", 0.0448, 0.1303, 0], ["Pd", "8h", 0.2314, 0.3578, 0], ["Se", "8g", 0.4036, 0.9036, 0.25], ["Se", "16i", 0.1103, 0.823, 0.2245]], "relaxed_in": "r²SCAN", "starting_structure": "a measured one from the Crystallography Open Database"}, "values": {"band_gap_in_GLLB-SC_in_eV": 0.33, "excess_of_the_least_direct_gap_over_the_band_gap_in_GLLB-SC_in_eV": 0.09}, "notes_on_the_results": {"notes": ["Band gap in GLLB-SC, by GPAW, on the structure that r²SCAN gave: 0.33 eV, indirect, from Γ to a point near k = (0.42, 0, 0.5). The least direct gap is 0.42 eV, at a point near k = (0.42, 0, 0.5). Here k is in the reciprocal axes of the conventional cell.", "The Kohn–Sham levels lie 0.23 eV apart, and the derivative discontinuity raises the empty ones by 0.10 eV.", "Band gap in r²SCAN itself, by our DFT code in the ground state: 0.35 eV, indirect, from Γ to a point near k = (0.47, 0, 0.5)."]}, "run_times": {"this_calculation": ["GPAW, GLLB-SC ground state and band-edge search (48 atoms, 24 k-points): 2.1 h on 16 vCPUs (AMD EPYC)."]}}